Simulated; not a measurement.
{"formula": "Cr2GeN", "space_group": "R-3m", "property": "electric field gradients and quadrupole couplings", "method": {"name": "r²SCAN", "program": "dft", "known_error": "In our tests on 74 crystals, none a known magnet or with a U, 83 quadrupole couplings lay typically 10% from the measured ones, but small ones can be far off, and in four salts with nearly degenerate d orbitals Fe's Mössbauer splittings were mostly 1.6 to 3 times too large."}, "notes": ["The gradients are for atoms at rest. Vzz is the tensor's principal value of largest size. A coupling is the size of eQVzz/h, for the isotope's tabulated quadrupole moment Q (Stone, IAEA, INDC(NDS)-0833, 2021).", "The gradients are those of the magnetic state, whose order, uneven filling of the orbitals or slight distortion can give a site a gradient or an asymmetry that the structure's symmetry forbids. Where it makes a site's atoms differ, the largest is given. An NQR line leaves out the hyperfine field of that order, which would split it.", "The remaining notes are on the crystal's structure and ground state.", "r²SCAN can give a metal moments that are too large, or that the real one lacks, and can choose the wrong order."], "caution": "Some of these results are doubtful; see the notes after them.", "values": {"sites": {"Cr": {"Vzz_1e21_V_per_m2": 1.08, "asymmetry": 0.78, "isotope": "53Cr", "quadrupole_coupling_size_MHz": 3.92, "highest_NQR_line_MHz": 2.15}, "Ge": {"Vzz_1e21_V_per_m2": -17.8, "asymmetry": 0.02, "isotope": "73Ge", "quadrupole_coupling_size_MHz": 84.6, "highest_NQR_line_MHz": 14.1}, "N": {"Vzz_1e21_V_per_m2": -0.68, "asymmetry": 0.1, "Vzz_axis": "towards a neighbouring Cr", "isotope": "14N", "quadrupole_coupling_size_MHz": 0.338, "highest_NQR_line_MHz": 0.262}}}, "structure": {"cell": {"a": 2.949, "c": 19.031}, "sites": [["Cr", "6c", 0, 0, 0.2259], ["Ge", "3a", 0, 0, 0], ["N", "3b", 0, 0, 0.5]], "relaxed_in": "r²SCAN", "starting_structure": "a calculated one from the Alexandria database"}, "ground_state": {"method": "r²SCAN", "program": "dft", "energy_above_hull_meV_per_atom": 89, "magnetic_order": "antiferromagnetic"}, "notes_on_the_results": {"notes": ["By Löwdin's projections, N's p orbital along the axis of Vzz holds 1.44 electrons, and the two across it 1.43 each on average. These counts move charge from anions to cations, so they compare only between sites with like neighbours, and to about 0.03 electron. In our tests an imbalance of under 0.2 electron followed the gradient poorly.", "At Cr and Ge, a coarser mesh of k-points may change the gradient by up to a quarter, or by 0.04 × 10²¹ V/m² where it is small.", "The remaining notes are on the crystal's structure and ground state.", "In its magnetic order, a distortion strains the crystal by up to 2.3% and shifts atoms by up to 0.02 Å, which is averaged out in the structure that is given."]}, "run_times": {"this_property": ["r²SCAN single point with electric field gradients, 2 runs (16 atoms, spin-polarised): 55 s (490 k-points) and 1.9 min (1,008 k-points) on 16 vCPUs (AMD EPYC).", "r²SCAN single point (16 atoms, 490 k-points, spin-polarised): 69 s on 16 vCPUs (AMD EPYC).", "Together these used 63 vCPU-minutes."]}}